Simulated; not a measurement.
{"formula": "GdIrSi", "space_group": "Pnma", "property": "Bader charges", "method": {"name": "r²SCAN, with Bader's analysis of the density", "program": "our DFT code", "known_error": "In our tests on over 100 crystals, our DFT code's and VASP's mean charges of an element differed by 0.01 e in the median, and by about 0.3 e at most, in perchlorates, where our DFT code's match a calculation with all the electrons."}, "notes": ["A Bader charge is not an oxidation state: in a salt it's usually smaller, and in an alloy it also counts how the atoms share the space.", "Our own script averages the atoms' charges, and gives any maximum of the density on a bond between two like atoms of a non-metal or metalloid to those atoms.", "Electrons between the atoms, as in an electride, count as an atom's unless the density has a maximum there.", "The values leave out spin–orbit coupling.", "The remaining notes are on the crystal's structure and ground state.", "r²SCAN can choose the wrong magnetic order in a metal."], "caution": "The crystal's structure or ground state is in some doubt; see the notes after the results.", "structure": {"cell": {"a": 7.021, "b": 4.288, "c": 7.24}, "sites": [["Gd", "4c", 0.0077, 0.25, 0.1808], ["Ir", "4c", 0.3498, 0.25, 0.9298], ["Si", "4c", 0.1962, 0.25, 0.61]], "relaxed_in": "r²SCAN", "starting_structure": "a calculated one from the Open Quantum Materials Database"}, "values": {"mean_charges_e": {"Gd": 1.52, "Ir": -1.67, "Si": 0.15}, "mean_basin_volumes_Å3": {"Gd": 16.2, "Ir": 23.5, "Si": 14.8}}, "ground_state": {"method": "r²SCAN", "program": "our DFT code", "energy_above_hull_meV_per_atom": 10, "magnetic_order": "ferromagnetic", "kind_of_order_is_decided_in_this_method": false}, "notes_on_the_results": {"notes": ["The remaining notes are on the crystal's structure and ground state.", "Learned potentials relaxed some other structures of this formula and put them higher, and DFT didn't calculate them, so one may still be lower.", "The magnetic order is undecided, since the lowest states are too close to rank with confidence."]}, "run_times": {"this_property": ["Our DFT code, r²SCAN single point with Bader charges (12 atoms, 432 k-points, spin-polarised): 56 s on 16 vCPUs (AMD EPYC)."]}}